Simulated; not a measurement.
{"formula": "Cu7AlSe8", "space_group": "C2", "property": "electric field gradients and quadrupole couplings", "method": {"name": "r²SCAN", "program": "dft", "known_error": "In our tests on 74 crystals, 83 quadrupole couplings of various elements lay typically 10% from the measured ones, and within 25% four times in five, though small ones can be far off."}, "notes": ["The gradients are for atoms at rest. Vzz is the tensor's principal value of largest size. A coupling is the size of eQVzz/h, for the isotope's tabulated quadrupole moment Q (Stone, IAEA, INDC(NDS)-0833, 2021). A site's number counts its element's sites in the structure's order."], "caution": "Some of these results are doubtful; see the notes after them.", "structure": {"cell": {"a": 12.299, "b": 5.445, "c": 10.95, "beta": 116.42}, "sites": [["Cu", "2a", 0, 0, 0], ["Cu", "4c", -0.0007, 0.5099, 0.2474], ["Cu", "4c", 0.2484, 0.0234, 0.3729], ["Cu", "4c", 0.2498, 0.4975, 0.1249], ["Al", "2b", 0, 0.0145, 0.5], ["Se", "4c", 0.1207, 0.2583, 0.1832], ["Se", "4c", 0.1266, 0.755, 0.9402], ["Se", "4c", 0.1287, 0.2631, 0.6912], ["Se", "4c", 0.1253, 0.7621, 0.4347]], "relaxed_in": "r²SCAN", "starting_structure": "a guess, made by putting other elements into another crystal's structure, and relaxing or resizing it with learned potentials"}, "values": {"sites": {"Cu1": {"Vzz_1e21_V_per_m2": -0.72, "asymmetry": 0.19, "Vzz_axis": "at 36° to its shortest bond (to Se)", "isotope": "63Cu", "quadrupole_coupling_size_MHz": 3.85, "highest_NQR_line_MHz": 1.94}, "Cu2": {"Vzz_1e21_V_per_m2": -1.05, "asymmetry": 0.85, "Vzz_axis": "at 86° to its shortest bond (to Se)", "isotope": "63Cu", "quadrupole_coupling_size_MHz": 5.56, "highest_NQR_line_MHz": 3.1}, "Cu3": {"Vzz_1e21_V_per_m2": 1.16, "asymmetry": 0.1, "Vzz_axis": "towards a neighbouring Se", "isotope": "63Cu", "quadrupole_coupling_size_MHz": 6.19, "highest_NQR_line_MHz": 3.1}, "Cu4": {"Vzz_1e21_V_per_m2": -1.39, "asymmetry": 0.28, "Vzz_axis": "towards a neighbouring Se", "isotope": "63Cu", "quadrupole_coupling_size_MHz": 7.42, "highest_NQR_line_MHz": 3.76}, "Al": {"Vzz_1e21_V_per_m2": 0.11, "asymmetry": 0.02, "isotope": "27Al", "quadrupole_coupling_size_MHz": 0.404, "highest_NQR_line_MHz": 0.121}, "Se1": {"Vzz_1e21_V_per_m2": null}, "Se2": {"Vzz_1e21_V_per_m2": -2.91, "asymmetry": 0.64}, "Se3": {"Vzz_1e21_V_per_m2": 2.76, "asymmetry": 0.49}, "Se4": {"Vzz_1e21_V_per_m2": 2.69, "asymmetry": 0.63}}}, "ground_state": {"method": "r²SCAN", "program": "dft", "energy_above_hull_meV_per_atom": 7, "magnetic_order": "none"}, "notes_on_the_results": {"notes": ["In 10²¹ V/m², Vzz comes out as −1.64 (asymmetry 0.60) at Se1. That isn't given as a value, since it changes much with the k-points.", "At Cu1, a coarser mesh of k-points changes the gradient by 15%.", "At Cu2, a coarser mesh of k-points changes the gradient by 10%.", "At Cu3, a coarser mesh of k-points changes the gradient by 10%.", "At Cu4, a coarser mesh of k-points changes the gradient by 9%.", "By Löwdin's projections, Cu2's d orbitals hold 9.65 electrons, and dxy + dx²−y² − (dxz + dyz)/2 − dz² is −0.03, with z along the axis of Vzz; Cu3's d orbitals hold 9.67 electrons, and dxy + dx²−y² − (dxz + dyz)/2 − dz² is +0.04, with z along the axis of Vzz; Cu4's d orbitals hold 9.63 electrons, and dxy + dx²−y² − (dxz + dyz)/2 − dz² is −0.03, with z along the axis of Vzz. These counts move charge from anions to cations, so they compare only between sites with like neighbours, and to about 0.03 electron. A positive imbalance makes Vzz more positive, but uneven p orbitals, which aren't counted, often outweigh it.", "At Al, Se2, Se3 and Se4, a coarser mesh of k-points may change the gradient by up to a quarter, or by 0.04 × 10²¹ V/m² where it is small.", "Where the asymmetry is near 1, Vzz's sign and axis say little."]}, "run_times": {"this_property": ["r²SCAN single point with electric field gradients, 2 runs (16 atoms): 37 s (288 k-points) and 66 s (576 k-points) on 16 vCPUs (AMD EPYC).", "r²SCAN single point (16 atoms, 720 k-points): 2.0 min on 16 vCPUs (AMD EPYC).", "Together these used 60 vCPU-minutes."]}}